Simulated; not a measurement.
{"formula": "LiAlO2", "space_group": "P4_12_12", "property": "the elastic constants, and the bulk, shear and Young's moduli, in a hybrid", "method": {"name": "small strains in a hybrid, starting from the crystal as relaxed in HSEsol", "program": "dft", "run_in": "HSEsol", "as_run": ["The DFT code strained the relaxed crystal in HSEsol. Its stresses are corrected for a coarse k-mesh by runs of r²SCAN."], "in_general": "The crystal is strained slightly along each independent direction, in the hybrid that relaxed it and its own magnetic order. Each cell's atoms are relaxed on a coarse k-mesh, and r²SCAN's change of stress on a fine one corrects for that, except in a magnetic or correlated insulator, or where a strain nearly closes r²SCAN's gap. The moduli are Hill's means at 0 K. The DFT code relaxes the crystal and each strained cell's atoms, and gives the stresses. Our own scripts combine them and fit the constants."}, "notes": ["The DFT code strained the relaxed crystal in HSEsol. Its stresses are corrected for a coarse k-mesh by runs of r²SCAN."], "values": {"bulk_modulus_in_GPa": 103, "shear_modulus_in_GPa": 54, "Young's_modulus_in_GPa": 138}, "structure": {"cell": {"a": 5.131, "c": 6.205}, "sites": [["Li", "4a", 0.1863, 0.1863, 0], ["Al", "4a", 0.8247, 0.8247, 0], ["O", "8b", 0.1651, 0.7924, 0.9789]], "relaxed_in": "HSEsol", "starting_structure": "a measured one from the Crystallography Open Database"}, "notes_on_the_results": {"notes": ["Elastic constants in GPa (atoms relaxed under strains of about 1%, x along a and y in the plane of a and b): C₁₁ = 145, C₁₂ = 77.3, C₁₃ = 74.9, C₃₃ = 185, C₄₄ = 64.6, C₆₆ = 67.7.", "A polycrystal, by Hill's mean: bulk modulus 103 GPa, shear modulus 54.1 GPa, Young's modulus 138 GPa, Poisson's ratio 0.28.", "Held at the hybrid's lattice and not its own, and with its atoms relaxed, r²SCAN gives a bulk modulus of 108 GPa and a shear modulus of 53.6 GPa."]}, "run_times": {"this_calculation": ["r²SCAN relaxation in a fixed cell for the elastic constants (16 atoms, 108 k-points, 4 steps): 18 s on 4 vCPUs (Intel Xeon).", "r²SCAN relaxation in a fixed cell for the elastic constants, 4 runs (16 atoms, 108 k-points): from 11 s (4 steps) to 39 s (5 steps) on 16 vCPUs (Intel Xeon), summing to 74 s.", "HSEsol relaxation in a fixed cell for the elastic constants, 4 runs (16 atoms, 3×3×3 k-mesh, 3 steps): 24 to 61 s each on 16 vCPUs, summing to 2.6 min.", "r²SCAN single point for the elastic constants, 8 runs (16 atoms): from 5 s (3×3×3 k-mesh) to 15 s (108 k-points) on 4 vCPUs, summing to 71 s.", "Together these used 68 vCPU-minutes."]}}